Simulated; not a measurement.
{"formula": "SrLa5F17", "space_group": "Cm", "property": "relaxed structure and formation energy", "method": {"name": "r²SCAN", "program": "dft", "known_error": "On oxides and halides in our tests, it missed measured formation enthalpies by 0.07 eV per atom and volumes by 1% on average. Its competing phases and elements may have used any of our builds. Put on one zero, their energies agreed within 0.13 meV per atom in nine of ten, but about one magnetic run in fifty ended in another state."}, "notes": ["The hull is built from a list of measured and predicted phases of these elements, in the same method. Most of those were relaxed by a learned potential and then loosely by DFT, which in a few left the potential's cell as it was.", "A label such as La1 counts that element's sites, in the structure's order.", "The formation energy is relative to fcc Sr (ferromagnetic in r²SCAN, unlike the real metal; the moments lower that metal by about 8 meV per Sr atom), double hcp La and F₂ molecules.", "The gap of a halide in r²SCAN is typically 25 to 35% too narrow, by our tests."], "structure": {"cell": {"a": 7.11, "b": 12.585, "c": 7.345, "beta": 90.36}, "sites": [["Sr", "2a", -0.0013, 0, -0.0011], ["La", "2a", 0.3422, 0, 0.4693], ["La", "4b", 0.006, 0.3367, 0.9632], ["La", "4b", 0.3191, 0.3262, 0.4651], ["F", "2a", 0.0234, 0, 0.3502], ["F", "2a", 0.2686, 0, 0.783], ["F", "2a", 0.3804, 0, 0.1366], ["F", "2a", 0.6597, 0, 0.8869], ["F", "2a", 0.6791, 0, 0.4496], ["F", "4b", 0.0099, 0.3497, 0.6342], ["F", "4b", 0.1547, 0.163, 0.5162], ["F", "4b", 0.1725, 0.1732, 0.0171], ["F", "4b", 0.2997, 0.3619, 0.147], ["F", "4b", 0.3541, 0.3225, 0.7928], ["F", "4b", 0.4763, 0.1832, 0.3004]], "relaxed_in": "r²SCAN", "before_relaxation": {"source": "a calculated one from the Alexandria database", "space_group": "Cm", "cell": {"a": 7.168, "b": 12.725, "c": 7.389, "beta": 90.14}, "sites": [["Sr", "2a", 0, 0, 0], ["La", "2a", 0.3399, 0, 0.4688], ["La", "4b", 0.0087, 0.336, 0.9651], ["La", "4b", 0.3191, 0.3269, 0.4653], ["F", "2a", 0.0241, 0, 0.3516], ["F", "2a", 0.2541, 0, 0.7735], ["F", "2a", 0.3757, 0, 0.1357], ["F", "2a", 0.6559, 0, 0.895], ["F", "2a", 0.6781, 0, 0.4501], ["F", "4b", 0.0092, 0.3516, 0.6387], ["F", "4b", 0.155, 0.1653, 0.5089], ["F", "4b", 0.1763, 0.1746, 0.0089], ["F", "4b", 0.3015, 0.3606, 0.1474], ["F", "4b", 0.3573, 0.3255, 0.7891], ["F", "4b", 0.4763, 0.1837, 0.3001]]}}, "values": {"formation_energy_eV_per_atom": -4.445, "energy_above_hull_meV_per_atom": 28, "cohesive_energy_eV_per_atom": 6.03, "band_gap_eV": 6.97, "gap_is_direct": true, "least_direct_gap_eV": 6.97, "density_g_per_cm3": 5.58, "volume_Å3_per_atom": 14.29, "magnetic_order": "none", "dimensions_of_bonding": 3, "is_polar": true, "nearest_neighbours_Å": {"La–F": 2.37, "Sr–F": 2.5}, "neighbours": {"Sr": "10 F at 2.50 to 2.89 Å", "La1 and La3": "10 F at 2.37 to 2.87 Å", "La2": "10 F at 2.40 to 2.97 Å [1 more F at 3.20 Å]", "F1": "3 La (1 at 2.42 and 2 at 2.76 Å) and 1 Sr at 2.58 Å", "F2": "3 La (1 at 2.37 and 2 at 2.97 Å) and 1 Sr at 2.50 Å", "F3": "3 La (1 at 2.46 and 2 at 2.58 Å) and 1 Sr at 2.89 Å", "F4, F8 and F9": "2 La at 2.38 to 2.50 Å and 1 Sr at 2.50 to 2.54 Å", "F5 and F7": "3 La at 2.39 to 2.47 Å", "F6": "4 La (3 at 2.42 to 2.55 and 1 at 2.87 Å)", "F10": "3 La (1 at 2.42, 1 at 2.59 and 1 at 2.79 Å) and 1 Sr at 2.88 Å", "F11": "4 La at 2.44 to 2.79 Å"}, "lowest_mixture_of_other_formulas": [{"formula": "LaF3", "space_group": "P-3c1", "share_of_atoms": 0.87, "formation_energy_eV_per_atom": -4.508, "structure_is_from": "the Materials Project"}, {"formula": "SrF2", "space_group": "Fm-3m", "share_of_atoms": 0.13, "formation_energy_eV_per_atom": -4.24, "structure_is_from": "the Materials Project"}], "energy_above_that_mixture_meV_per_atom": 28}, "notes_on_the_results": {"notes": ["DFT reaches this structure both by itself and after a learned potential has taken the relaxation's first steps. No distortion of lower symmetry was looked for, except any that an order of spins or orbitals brings, so the crystal may be unstable against one.", "Through its 10 F, Sr shares faces with 4 La, edges with 5 La, and corners with 3 La. Through its 10 F, La1 shares faces with 4 La, edges with 1 Sr and 6 La, and a corner with 1 Sr. Through its 10 F, La2 shares faces with 2 Sr and 1 La, edges with 1 Sr and 7 La, and a corner with 1 La. Through its 10 F, La3 shares faces with 4 La, edges with 1 Sr and 5 La, and corners with 1 Sr and 1 La.", "Another structure of this formula, one from the Materials Project in space group P1, is level with the crystal, and has nearly the same volume.", "No moments survive from a start with parallel spins.", "The band gap is direct, at Γ. The conduction bands are as low at the zone-boundary point k = (0, 1, 0), to within 0.01 eV. Here k is in the reciprocal axes of the conventional cell."]}, "run_times": {"relaxation_and_ground_state": ["The learned potential PET-MAD, first guess at the structure, which DFT may not use (23 atoms): 17 s on 4 vCPUs (AMD EPYC).", "r²SCAN single point, 3 runs (23 atoms): from 14 s (36 k-points, spin-polarised) to 15 s (120 k-points) on 16 vCPUs (AMD EPYC), summing to 43 s.", "r²SCAN relaxation, 2 runs (23 atoms, 5 steps): 14 s (3×3×3 k-mesh) and 18 s (36 k-points) on 16 vCPUs (AMD EPYC).", "r²SCAN single point with band energies, 2 runs (23 atoms, 36 k-points): 13 s (bands at 29 k-points) and 20 s (bands at 76 k-points) on 16 vCPUs (AMD EPYC).", "Together these used 30 vCPU-minutes."]}}